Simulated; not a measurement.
{"formula": "MgTi2O5", "space_group": "Cmcm", "property": "point defect", "of": {"defect": "interstitial Mg"}, "method": {"name": "HSE06 supercell at one k-point, with the atoms held where r²SCAN left them after a search in PBEsol, and corrected for its size", "program": "VASP 6.6.1, with our DFT code for the band gap and the permittivities, and pydefect 0.10.1 for the correction", "known_error": "This sort of defect wasn't checked systematically, but donors' levels deeper than 0.1 eV were 0.3 eV from measured ones on average, and anion vacancies' 0.5 eV."}, "notes": ["Charges from +2 to 0 were calculated, in a supercell of 80 atoms whose images lie 9.7 Å apart. There, at one mean-value k-point, away from Γ, VASP relaxed five defect structures with PBEsol, and then, with r²SCAN, the best at each charge that the defect held. A relaxation stops, often at its first step in the second functional, once it is predicted to gain under 4 meV more in the first or 8 meV in the second, and that gain is counted. One that runs out of steps may have up to 50 meV left. The size correction (after Kumagai and Oba) uses a static permittivity of 19 to 27 by axis.", "Only its likeliest places were calculated, so a lower one may have been missed. Only the nearest neighbours are listed, so longer bonds may be left out.", "In such a compound of Ti, HSE06's gap may be too wide as well as too narrow, and the levels' depths err with it.", "The remaining notes are on the crystal's structure and ground state.", "In a wide-gap oxide of Ti, V, Nb, Ta, Mo or W, the gap in r²SCAN is typically 0 to 15% below the measured edge of absorption, by our tests."], "caution": "Some of these results are doubtful; see the notes after them.", "values": {"host_band_gap_eV": 4.48, "stable_charges": [2, 1, 0], "further_charges_may_be_stable": true, "transition_levels": [{"charges": "+2/+1", "above_valence_band_eV": null, "below_conduction_band_eV": null}, {"charges": "+1/0", "above_valence_band_eV": null, "below_conduction_band_eV": null}]}, "structure": {"cell": {"a": 3.729, "b": 9.725, "c": 10.015}, "sites": [["Mg", "4c", 0, 0.196, 0.25], ["Ti", "8f", 0, 0.1328, 0.5672], ["O", "4c", 0, 0.7832, 0.25], ["O", "8f", 0, 0.0465, 0.113], ["O", "8f", 0, 0.3137, 0.0623]], "relaxed_in": "r²SCAN", "starting_structure": "a calculated one from the Materials Project"}, "ground_state": {"method": "r²SCAN", "program": "our DFT code", "energy_above_hull_meV_per_atom": 0, "magnetic_order": "none"}, "notes_on_the_results": {"notes": ["VASP then ran HSE06 on three of the defect's structures and on the perfect cell, with the atoms held. Those are the states that were stable in r²SCAN or might become so, and the hybrid hasn't tested any other charge. The valence-band top is the perfect cell's highest level, moved by r²SCAN's step from its k-point to the true top, and the gap of 4.5 eV is HSE06's by our DFT code.", "A carrier is widely spread in the hybrid. In so small a cell its exchange with itself and the size correction then make its level too deep, so that isn't settled.", "As the Fermi level rises through the gap, the defect's charge goes from +2 to +1, then 0. (+2/+1) isn't settled, and came out 4.09 eV above the valence-band top and 0.39 eV below the conduction-band bottom. (+1/0) isn't settled: at a charge of 0, a further electron may well be held like the one before it, but this method can't show by how much. It isn't known whether the defect can turn negative.", "Counting from the valence-band top, the study from r²SCAN's energies, in the same gap, has (+2/+1) at 3.99 eV; (+1/0) not settled. That study's energy at a charge of +1 isn't plain r²SCAN's, whose self-interaction tends to spread a carrier. The trapped electron's energy is taken from its orbital, as calculated in the same structure without that carrier.", "At a charge of +2, it has 5 O at 2.08 to 2.27 Å. At a charge of +1, with one unpaired electron and 67% of the atoms' spin on one Ti, it has 5 O at 2.08 to 2.18 Å.", "At a charge of +1, HSE06 leaves a force of 0.9 eV/Å, net of any in the perfect cell, on an atom, so that state might gain up to some tenths of an eV by relaxing. At a charge of +1 a carrier has a wide orbital, which in so small a cell gains up to 0.14 eV too much by exchange with itself, so it may be bound that much less. With self-interaction taken out, the study in r²SCAN traps an electron 0.49 eV from the conduction-band bottom, at a charge of +1. Methods can differ by half an eV or more on such a carrier, even on one structure."]}, "run_times": {"this_property": ["Our DFT code, r²SCAN single point (16 atoms, 48 k-points): 5 s on 4 vCPUs (AMD EPYC).", "Our DFT code, HSE06 single point with band energies (16 atoms, 30 k-points, bands at 3 k-points): 40 s on 16 vCPUs (AMD EPYC).", "Our DFT code, r²SCAN single point with band energies (16 atoms, 108 k-points, bands at 4 k-points): 7 s on 4 vCPUs (AMD EPYC).", "Our DFT code, r²SCAN DFPT Γ-point phonons, permittivity and Born charges with their ground state (16 atoms, 48 k-points, further k-points of its own for the field's response): 28 s on 16 vCPUs (AMD EPYC).", "pydefect, finite-size charge corrections, 14 runs: 1 to 6 s each on 4 vCPUs, summing to 42 s.", "Its runs, timed or not, include those on the perfect crystal, and the semilocal search for the defect's structures."]}}